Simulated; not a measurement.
{"formula": "K2Pd(NO3)4", "space_group": "P2_1/c", "property": "electric field gradients and quadrupole couplings", "method": {"name": "r²SCAN", "program": "dft", "known_error": "In our tests on 74 crystals, 83 quadrupole couplings of various elements lay typically 10% from the measured ones, and within 25% four times in five, though small ones can be far off."}, "notes": ["The gradients are for atoms at rest. Vzz is the tensor's principal value of largest size. A coupling is the size of eQVzz/h, for the isotope's tabulated quadrupole moment Q (Stone, IAEA, INDC(NDS)-0833, 2021). A site's number counts its element's sites in the structure's order.", "The remaining notes are on the crystal's structure and ground state.", "In our tests on compounds of Rh, Ir, Pd, Pt or Au with oxygen or a halogen, the gap in r²SCAN was typically 30 to 50% narrower than HSE06's, which may itself be too wide."], "caution": "Some of these results are doubtful; see the notes after them.", "structure": {"cell": {"a": 7.904, "b": 15.42, "c": 9.651, "beta": 90.71}, "sites": [["K", "4e", 0.2324, 0.1608, 0.4883], ["K", "4e", 0.2543, 0.5946, 0.4494], ["Pd", "4e", 0.2631, 0.6228, 0.8165], ["N", "4e", 0.0576, 0.0441, 0.7469], ["N", "4e", 0.0995, 0.7278, 0.199], ["N", "4e", 0.4267, 0.1949, 0.7884], ["N", "4e", 0.4243, 0.0384, 0.2561], ["O", "4e", 0.0182, 0.5206, 0.6493], ["O", "4e", 0.0214, 0.5902, 0.848], ["O", "4e", 0.0462, 0.6528, 0.2035], ["O", "4e", 0.069, 0.7214, 0.6041], ["O", "4e", 0.2064, 0.0274, 0.7238], ["O", "4e", 0.1939, 0.748, 0.8045], ["O", "4e", 0.2795, 0.22, 0.7732], ["O", "4e", 0.3346, 0.0009, 0.3525], ["O", "4e", 0.4473, 0.001, 0.1454], ["O", "4e", 0.4921, 0.7011, 0.603], ["O", "4e", 0.4804, 0.1107, 0.2838], ["O", "4e", 0.4944, 0.1601, 0.6789]], "relaxed_in": "r²SCAN", "starting_structure": "a measured one from the Crystallography Open Database"}, "values": {"sites": {"K1": {"Vzz_1e21_V_per_m2": 1.53, "asymmetry": 0.49, "isotope": "39K", "quadrupole_coupling_size_MHz": 2.23, "highest_NQR_line_MHz": 1.16}, "K2": {"Vzz_1e21_V_per_m2": 0.65, "asymmetry": 0.37, "isotope": "39K", "quadrupole_coupling_size_MHz": 0.941, "highest_NQR_line_MHz": 0.481}, "Pd": {"Vzz_1e21_V_per_m2": null}, "N1": {"Vzz_1e21_V_per_m2": 1.28, "asymmetry": 0.25, "Vzz_axis": "towards a neighbouring O", "isotope": "14N", "quadrupole_coupling_size_MHz": 0.633, "highest_NQR_line_MHz": 0.514}, "N2": {"Vzz_1e21_V_per_m2": 1.21, "asymmetry": 0.27, "Vzz_axis": "towards a neighbouring O", "isotope": "14N", "quadrupole_coupling_size_MHz": 0.599, "highest_NQR_line_MHz": 0.491}, "N3": {"Vzz_1e21_V_per_m2": 1.25, "asymmetry": 0.35, "Vzz_axis": "towards a neighbouring O", "isotope": "14N", "quadrupole_coupling_size_MHz": 0.618, "highest_NQR_line_MHz": 0.518}, "N4": {"Vzz_1e21_V_per_m2": 1.17, "asymmetry": 0.19, "Vzz_axis": "towards a neighbouring O", "isotope": "14N", "quadrupole_coupling_size_MHz": 0.58, "highest_NQR_line_MHz": 0.463}, "O1": {"Vzz_1e21_V_per_m2": 20.6, "asymmetry": 0.95, "isotope": "17O", "quadrupole_coupling_size_MHz": 12.8, "highest_NQR_line_MHz": 3.4}, "O2": {"Vzz_1e21_V_per_m2": 21.6, "asymmetry": 0.02, "isotope": "17O", "quadrupole_coupling_size_MHz": 13.4, "highest_NQR_line_MHz": 4.01}, "O3": {"Vzz_1e21_V_per_m2": 20.8, "asymmetry": 0.91, "isotope": "17O", "quadrupole_coupling_size_MHz": 12.9, "highest_NQR_line_MHz": 3.46}, "O4": {"Vzz_1e21_V_per_m2": 20.5, "asymmetry": 0.97, "isotope": "17O", "quadrupole_coupling_size_MHz": 12.7, "highest_NQR_line_MHz": 3.38}, "O5": {"Vzz_1e21_V_per_m2": 20.6, "asymmetry": 0.93, "isotope": "17O", "quadrupole_coupling_size_MHz": 12.7, "highest_NQR_line_MHz": 3.41}, "O6": {"Vzz_1e21_V_per_m2": 21.7, "asymmetry": 0.1, "isotope": "17O", "quadrupole_coupling_size_MHz": 13.4, "highest_NQR_line_MHz": 4.02}, "O7": {"Vzz_1e21_V_per_m2": 21.0, "asymmetry": 0.87, "isotope": "17O", "quadrupole_coupling_size_MHz": 13.0, "highest_NQR_line_MHz": 3.51}, "O8": {"Vzz_1e21_V_per_m2": 21.6, "asymmetry": 0.11, "isotope": "17O", "quadrupole_coupling_size_MHz": 13.4, "highest_NQR_line_MHz": 4.0}, "O9": {"Vzz_1e21_V_per_m2": 20.7, "asymmetry": 0.95, "isotope": "17O", "quadrupole_coupling_size_MHz": 12.8, "highest_NQR_line_MHz": 3.41}, "O10": {"Vzz_1e21_V_per_m2": 20.5, "asymmetry": 0.98, "isotope": "17O", "quadrupole_coupling_size_MHz": 12.7, "highest_NQR_line_MHz": 3.37}, "O11": {"Vzz_1e21_V_per_m2": 20.6, "asymmetry": 0.94, "isotope": "17O", "quadrupole_coupling_size_MHz": 12.8, "highest_NQR_line_MHz": 3.41}, "O12": {"Vzz_1e21_V_per_m2": 21.6, "asymmetry": 0.05, "isotope": "17O", "quadrupole_coupling_size_MHz": 13.4, "highest_NQR_line_MHz": 4.02}}}, "ground_state": {"method": "r²SCAN", "program": "dft", "energy_above_hull_meV_per_atom": 0, "magnetic_order": "none"}, "notes_on_the_results": {"notes": ["In 10²¹ V/m², Vzz comes out as −19.3 (asymmetry 0.02) at Pd. That isn't given as a value, since it's what is left of large parts that cancel, on which our codes have disagreed.", "By Löwdin's projections, N1's p orbital along the axis of Vzz holds 0.98 electrons, and the two across it 1.07 each on average; N2's p orbital along the axis of Vzz holds 0.98 electrons, and the two across it 1.07 each on average; N3's p orbital along the axis of Vzz holds 0.98 electrons, and the two across it 1.07 each on average. These counts move charge from anions to cations, so they compare only between sites with like neighbours, and to about 0.03 electron. In our tests an imbalance of under 0.2 electron followed the gradient poorly.", "Where the asymmetry is near 1, Vzz's sign and axis say little."]}, "run_times": {"this_property": ["r²SCAN single point with electric field gradients (76 atoms, 36 k-points): 47 s on 16 vCPUs (AMD EPYC).", "r²SCAN single point (76 atoms, 36 k-points): 1.8 min on 16 vCPUs (Intel Xeon).", "Together these used 41 vCPU-minutes."]}}